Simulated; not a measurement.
{"formula": "CaZrSiO5", "space_group": "C2/c", "property": "Bader charges", "method": {"name": "r²SCAN, with Bader's analysis of the density", "program": "our DFT code", "known_error": "In our tests on over 100 crystals, our DFT code's and VASP's mean charges of an element differed by 0.01 e in the median, and by about 0.3 e at most, in perchlorates, where our DFT code's match a calculation with all the electrons."}, "notes": ["Sites are numbered by element in the order of the structure's list, and are given only where an element's atoms differ by 0.05 e or more.", "A Bader charge is not an oxidation state: in a salt it's usually smaller, and in an alloy it also counts how the atoms share the space.", "Our own script averages the atoms' charges, and gives any maximum of the density on a bond between two like atoms of a non-metal or metalloid to those atoms.", "The remaining notes are on the crystal's structure and ground state.", "The gap in r²SCAN is typically 20 to 30% too narrow, by our tests."], "structure": {"cell": {"a": 6.745, "b": 8.947, "c": 7.383, "beta": 113.17}, "sites": [["Ca", "4e", 0, 0.3353, 0.25], ["Zr", "4a", 0, 0, 0], ["Si", "4e", 0, 0.6792, 0.25], ["O", "4e", 0, 0.0881, 0.25], ["O", "8f", 0.1081, 0.2147, 0.6318], ["O", "8f", 0.1734, 0.4343, 0.9072]], "relaxed_in": "r²SCAN", "starting_structure": "a calculated one from the Alexandria database"}, "values": {"mean_charges_e": {"Ca": 1.65, "Zr": 2.72, "Si": 3.31, "O": -1.54}, "charges_of_unlike_sites_e": {"O1": -1.35, "O2": -1.59, "O3": -1.58}, "mean_basin_volumes_Å3": {"Ca": 12.6, "Zr": 9.9, "Si": 2.8, "O": 15.4}}, "ground_state": {"method": "r²SCAN", "program": "our DFT code", "energy_above_hull_meV_per_atom": 21, "magnetic_order": "none"}, "run_times": {"this_property": ["Our DFT code, r²SCAN single point with Bader charges (16 atoms, 245 k-points): 11 s on 16 vCPUs (AMD EPYC)."]}}